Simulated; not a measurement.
{"formula": "Cs2Li2TiO4", "space_group": "P-1", "property": "Bader charges", "method": {"name": "r²SCAN, with Bader's analysis of the density", "program": "our DFT code", "known_error": "In our tests on over 100 crystals, our DFT code's and VASP's mean charges of an element differed by 0.01 e in the median, and by about 0.3 e at most, in perchlorates, where our DFT code's match a calculation with all the electrons."}, "notes": ["Sites are numbered by element in the order of the structure's list, and are given only where an element's atoms differ by 0.05 e or more.", "A Bader charge is not an oxidation state: in a salt it's usually smaller, and in an alloy it also counts how the atoms share the space.", "Our own script averages the atoms' charges, and gives any maximum of the density on a bond between two like atoms of a non-metal or metalloid to those atoms.", "The remaining notes are on the crystal's structure and ground state.", "In a wide-gap oxide of Ti, V, Nb, Ta, Mo or W, the gap in r²SCAN is typically 0 to 15% below the measured edge of absorption, by our tests."], "structure": {"cell": {"a": 5.795, "b": 5.903, "c": 9.387, "alpha": 83.46, "beta": 74.31, "gamma": 86.66}, "sites": [["Cs", "2i", 0.0308, 0.1474, 0.2831], ["Cs", "2i", 0.2831, 0.7262, 0.0147], ["Li", "2i", 0.1932, 0.5846, 0.4248], ["Li", "2i", 0.4299, 0.1793, 0.4402], ["Ti", "2i", 0.36, 0.3189, 0.7099], ["O", "2i", 0.13, 0.3619, 0.6047], ["O", "2i", 0.2389, 0.2047, 0.8987], ["O", "2i", 0.4038, 0.8626, 0.4021], ["O", "2i", 0.4767, 0.4265, 0.291]], "relaxed_in": "r²SCAN", "starting_structure": "a calculated one from the Materials Project"}, "values": {"mean_charges_e": {"Cs": 0.82, "Li": 0.89, "Ti": 2.15, "O": -1.39}, "charges_of_unlike_sites_e": {"O1": -1.43, "O2": -1.3, "O3": -1.44, "O4": -1.39}, "mean_basin_volumes_Å3": {"Cs": 32.9, "Li": 3.1, "Ti": 8.3, "O": 18.3}}, "ground_state": {"method": "r²SCAN", "program": "our DFT code", "energy_above_hull_meV_per_atom": 0, "magnetic_order": "none"}, "run_times": {"this_property": ["Our DFT code, r²SCAN single point with Bader charges (18 atoms, 140 k-points): 16 s on 16 vCPUs (AMD EPYC)."]}}